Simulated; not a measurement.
{"formula": "Ag2TeSeS2", "space_group": "Cc", "property": "band gap", "method": {"name": "HSE06, without phonons or spin–orbit coupling, but for the values that name the coupling", "program": "dft", "known_error": "In our tests on 80 compounds of Cu or Ag, HSE06 missed the measured gap by 0.35 eV on average, and was usually too narrow."}, "notes": ["HSE06's band edges were sought on its k-mesh, at points where the ground state's bands lie at or near their edges, and where its own levels pointed to a narrower gap. So a place that symmetry doesn't fix is usually taken from those bands, and is only rough.", "The change that spin–orbit coupling makes to the gap is from HSE06 made self-consistent with it.", "Coordinates of k are in the reciprocal axes of the conventional cell."], "values": {"band_gap_eV": 1.67, "gap_type": "indirect", "valence_top_at": "near k = (0.17, 0, 0.11)", "conduction_bottom_at": "Γ", "least_direct_gap_eV": 1.7, "least_direct_gap_at": "Γ", "band_gap_with_spin_orbit_eV": 1.63, "gap_type_with_spin_orbit": "indirect, but nearly direct", "least_direct_gap_with_spin_orbit_eV": 1.65}, "structure": {"cell": {"a": 6.896, "b": 11.611, "c": 7.983, "beta": 118.52}, "sites": [["Ag", "4a", 0, 0.0183, 0], ["Ag", "4a", 0.049, 0.2982, 0.5391], ["Te", "4a", 0.0299, 0.3433, 0.0321], ["Se", "4a", 0.4427, 0.019, 0.1672], ["S", "4a", 0.4239, 0.3709, 0.1944], ["S", "4a", 0.486, 0.3003, 0.7294]], "relaxed_in": "r²SCAN+rVV10", "starting_structure": "a calculated one from the Open Quantum Materials Database"}, "ground_state": {"method": "r²SCAN+rVV10", "program": "dft", "energy_above_hull_meV_per_atom": 16, "band_gap_eV": 1.06, "band_gap_with_spin_orbit_eV": 1.02, "magnetic_order": "none"}, "notes_on_the_results": {"notes": ["At their nearest, the two edges' k-points lie 0.24 Å⁻¹ apart.", "The remaining notes are on the crystal's structure and ground state.", "Another structure of this formula, one from OQMD in space group Cc too but with its atoms arranged differently, lies 12 meV per atom below the crystal."]}, "run_times": {"this_property": ["HSE06 single point with band energies, 2 runs (12 atoms): 22 s (20 k-points, bands at 2 k-points) and 67 s (63 k-points, bands at 11 k-points) on 16 vCPUs (AMD EPYC).", "HSE06+SOC single point with band energies (12 atoms, 20 k-points, bands at 2 k-points): 1.9 min on 32 vCPUs (AMD EPYC).", "Together these used 85 vCPU-minutes."]}}